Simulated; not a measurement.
{"what": "Modifying a surface, as before an etch: added Br, on bare GaAs(110)", "coverage": "18 Br atoms in the cell, which is 13.3 per nm², or 3 for each (1×1) cell of the unreconstructed face", "series": "The coverage changes, through 2, 4, 6, 8, 12, 16, 18 and 24 in the cell.", "method": "Plane-wave PAW DFT in our DFT code, with a smooth cutoff centred on 570 eV, a Γ-centred 3×3 mesh, a dipole correction, and Gaussian smearing of 0.02 eV, extrapolated to zero. Slabs and gases were relaxed in r²SCAN+rVV10. RPBE, rev-vdW-DF2 and HSE06 are single points on the r²SCAN+rVV10 structures and lattice, and of those only rev-vdW-DF2 has dispersion. The cell keeps the untreated lattice, so a modified layer can be strained. Energies have no zero-point, thermal or spin–orbit terms, and none is a barrier. Each slab's energy had a search for lower electronic states, spin-polarised ones included (a lighter one in HSE06). Each gas is the lowest of a few shapes, in each functional's own lowest spin, which needn't be the measured ground state.", "starting_surface": "Ga₃₀As₃₀, over 135.3 Å². The slab was cut from the bulk crystal, with 5 atomic layers and a bare, relaxed back. The lowest 2 are held.", "search": "Basin hopping with short anneals, on the learned potentials PET-MAD-XS and PET-MAD-S (1.6), which have no spin, tried 18,753 structures, with the added atoms on the surface, in its bonds and beneath it. From the lowest, 400 more were tried on another learned potential. In at least one round the lowest there didn't count, as part of its layer had come off or stood too high. The lowest structures on like materials, at a neighbouring coverage (after a further search) and with other added elements were also tried here, first on a learned potential. The surface's own atoms could move, but none was added or lost. A structure didn't count if a molecule had come off, if two like added atoms had bonded, if one lay among the held atoms, or if it stood over 6 Å above the starting top. As that limit had refused lower structures here, a last search of 6,876 more, and then on the other potential, allowed 9 Å. DFT calculated 30 of them and relaxed 19, with PET-MAD-S choosing the optimiser's steps. The lowest in this cell needn't be the real surface's form, nor one that it can reach.", "known_errors": "This kind's check against measurements passed for structures, and missed for energies and levels. In r²SCAN+rVV10, 25 bond lengths of adatoms on metals, Si and Ge were off by a mean 1.3% (0.03 Å), and the commonest site was right in all 30 layers, though for I on Ni(100) the lowest structure was a rebuilt one, and not the measured overlayer. It overbound H, O, Cl and I on metals by a mean 12% of the bond to the free atom (0.41 eV in 14 cases, against a mark of 8%), and by 28% in the four with a halogen. On those 14, rev-vdW-DF2 erred by 12% and RPBE by 5%. They take the lowest calculated coverage, which can be below the measured one. In r²SCAN+rVV10, eight changes of a work function, ionisation energy or electron affinity were off by a mean 38% (0.51 eV, against a mark of 25%), and 11 of 12 measured signs were right. The largest error was 87% (2.6 eV), for O on diamond, where the search found a rebuilt layer that the real surface needn't have. No binding energy was checked on a semiconductor. Against nine measured enthalpies of reactions among main-group gases, the bare electronic energies were off by a mean 2% (0.16 eV) in r²SCAN+rVV10, 8% in RPBE, 5% in rev-vdW-DF2 and 2% in HSE06. Against four of tungsten's fluorides, which also lack spin–orbit coupling, r²SCAN+rVV10 overbound by a mean 7% (0.9 eV). Removal energies haven't been checked against measurements, and aren't etch rates. They can jump by several eV between coverages, with how well the hole heals. Of about 1,600 whose remaining atoms another calculation also reached, a fifth were over 10% lower with the rest in its lowest known form. RPBE's removal energies can be far below the others'. In one test each on Si, TiN and HfO₂, relaxing the slabs in RPBE at its own volume raised them by 1, 5 and 19% (up to 0.65 eV), which closed under a fifth of that difference. A second search, twice as hard and from another seed, ended over 0.05 eV a cell above or below the first in 3 of 78 plain overlayers, and in 33 of 76 rebuilt layers. Those 33 differed by a median 3% of the mean reaction energy (0.04 eV), and four by over 10%. On the same structures and one k-point, VASP differed from our DFT code by a mean 0.7% in both 173 reaction energies (0.01 eV) and 100 removal energies (0.03 eV). Lower structures can still have been missed. A rebuilt layer's shift of levels depends on the structure that its search ended in, which all the methods share. In 76 such layers a second search moved it by a mean 22% (0.24 eV) in r²SCAN+rVV10, and by up to 2 eV, with a change of sign. It moved 78 plain overlayers' shifts by a mean 4%, and seven of those by 0.05 to 0.5 eV.", "lowest_structure_in_r²SCAN+rVV10": "Back bonds broken in the cell: 19. Added atoms that lie beneath a neighbour: 6. Atoms other than H, N, O, S and halogens that lie over 1.2 Å from the starting places that they best match: 5 As (up to 3.1 Å) and 6 Ga (up to 7.3 Å; 5 lifted by over 1.5 Å, and at most 5.5). With so many moved, another matching of the atoms could give far fewer broken and new bonds. New bonds among the surface's own atoms: 8 As–As and 2 As–Ga.", "reaction_energies_eV (negative is downhill)": [{"reaction": "1/2 Br₂(g) → Br(surface)", "mean_from_the_starting_surface": {"r²SCAN+rVV10": -1.36, "RPBE": -0.93, "rev-vdW-DF2": -1.25, "HSE06": -1.13}, "methods_on_its_sign": "they agree", "mean_from_16_to_18_in_the_cell": {"r²SCAN+rVV10": -1.09, "RPBE": -0.78, "rev-vdW-DF2": -1.0, "HSE06": -0.92}}, {"reaction": "Br(g) → Br(surface)", "mean_from_the_starting_surface": {"r²SCAN+rVV10": -2.53, "RPBE": -2.04, "rev-vdW-DF2": -2.49, "HSE06": -2.26}, "methods_on_its_sign": "they agree"}, {"reaction": "HBr(g) → Br(surface) + 1/2 H₂(g)", "mean_from_the_starting_surface": {"r²SCAN+rVV10": -0.84, "RPBE": -0.45, "rev-vdW-DF2": -0.8, "HSE06": -0.58}, "methods_on_its_sign": "they agree"}], "taking_off_an_atom": {"about": "The energy to take one atom of the surface into the gas, alone or with ligands from within 5 Å. PET-MAD-S ranked up to 12 unlike atoms that have enough within that reach, mostly with only their own and the nearest others, and DFT relaxed what the easiest of those left behind. That had no further search, so each value is an upper bound on its reaction's energy in this cell. A lone atom was taken from a modified site. Bonds and moves are net changes, since a like atom can drop into the hole. Only these products were tried.", "from_this_surface": [{"leaves_as": "GaBr₃(g)", "its_unpaired_electrons_in_r²SCAN+rVV10": 0, "energy_eV": {"r²SCAN+rVV10": 1.05, "RPBE": -0.45, "rev-vdW-DF2": 0.92, "HSE06": 0.14}, "methods_on_the_sign": "they disagree, though the two with dispersion agree", "bonds_cut": {"Ga–Br": 1}, "its_ligands": "It had 3 of its 3 ligands already.", "atoms_tried": 5, "largest_move_of_the_rest_Å": 0.56}, {"leaves_as": "AsBr₃(g)", "its_unpaired_electrons_in_r²SCAN+rVV10": 0, "energy_eV": {"r²SCAN+rVV10": 3.06, "RPBE": 0.45, "rev-vdW-DF2": 2.65, "HSE06": 1.71}, "methods_on_the_sign": "they agree", "bonds_cut": {"As–As": 2, "Ga–Br": 2}, "net_bonds_gained_by_the_rest": {"Ga–Br": 1}, "its_ligands": "It had 1 of its 3 ligands, and took 2 from other atoms.", "atoms_tried": 6, "largest_move_of_the_rest_Å": 5.35, "with_the_rest_in_its_lowest_known_form": {"about": "Another calculation reached a lower structure of the remaining atoms, by taking AsBr₃ off the surface with added Br (18 in the cell), in another structure of that surface. Getting there from this one may take several hops, which weren't calculated.", "energy_eV": {"r²SCAN+rVV10": 2.15, "RPBE": 0.1, "rev-vdW-DF2": 1.85, "HSE06": 1.11}}}, {"leaves_as": "GaBr(g)", "its_unpaired_electrons_in_r²SCAN+rVV10": 0, "energy_eV": {"r²SCAN+rVV10": 3.05, "RPBE": 1.15, "rev-vdW-DF2": 2.25, "HSE06": 2.36}, "methods_on_the_sign": "they agree", "bonds_cut": {"As–Ga": 2, "Ga–Br": 1}, "net_bonds_gained_by_the_rest": {"As–As": 1}, "its_ligands": "It had 1 of its 1 ligand already.", "atoms_tried": 5, "largest_move_of_the_rest_Å": 1.21}], "from_the_starting_surface": [{"leaves_as": "Ga(g)", "its_unpaired_electrons_in_r²SCAN+rVV10": 1, "energy_eV": {"r²SCAN+rVV10": 5.01, "RPBE": 3.89, "rev-vdW-DF2": 4.36, "HSE06": 4.7}, "methods_on_the_sign": "they agree", "bonds_cut": {"As–Ga": 3}, "net_bonds_gained_by_the_rest": {"As–As": 1}, "atoms_tried": 2, "largest_move_of_the_rest_Å": 1.27}]}, "the_modified_layer": {"about": "All in r²SCAN+rVV10, as means over each group. For the surface's own atoms, two numbers are the values before and after the modification. Bonds are judged by distance. A back bond joins two of the starting surface's atoms, other than H and terminal groups, and counts as broken once it's 25% longer or another atom has gone into it. ICOHP (more negative for a stronger covalent bond, and not a bond energy) and the bond order ICOBI come from our DFT code's own, still provisional projection, and compare only between bonds of the same elements. Bader's charges are left out where their basins are in doubt. Löwdin's depend on the projection, and show only trends.", "added_atoms": [{"atoms": "9 Br, bonded to 1 Ga", "height_over_those_Å": 1.36, "Bader_charge_e": -0.49, "Löwdin_charge_e": -0.16, "Br–Ga": {"length_Å": 2.301, "range_Å": [2.25, 2.39], "ICOHP_eV": -6.26, "ICOBI": 0.94}}, {"atoms": "4 Br, bonded to 2 Ga, with at least one of those over 0.6 Å above it", "height_over_those_Å": 0.21, "Bader_charge_e": -0.49, "Löwdin_charge_e": -0.03, "Br–Ga": {"length_Å": 2.497, "range_Å": [2.4, 2.63], "ICOHP_eV": -4.09, "ICOBI": 0.6}}, {"atoms": "2 Br, bonded to 2 Ga", "height_over_those_Å": 0.65, "Bader_charge_e": -0.48, "Löwdin_charge_e": -0.01, "Br–Ga": {"length_Å": 2.491, "range_Å": [2.43, 2.61], "ICOHP_eV": -4.15, "ICOBI": 0.61}}, {"atoms": "2 Br, bonded to 1 Ga, with at least one of those over 0.6 Å above it", "height_over_those_Å": -1.42, "Bader_charge_e": -0.51, "Löwdin_charge_e": -0.19, "Br–Ga": {"length_Å": 2.296, "ICOHP_eV": -6.22, "ICOBI": 0.91}}, {"atoms": "1 Br, bonded to 1 As", "height_over_those_Å": 0.94, "Bader_charge_e": -0.4, "Löwdin_charge_e": -0.14, "Br–As": {"length_Å": 2.437, "ICOHP_eV": -3.84, "ICOBI": 0.76}}], "lowest_and_highest_added_atom_over_the_starting_top_Å": [-0.56, 6.34], "mean_distance_to_the_nearest_like_added_atom_Å": {"Br": 3.69}, "the_surface's_atoms": [{"atoms": "1 As, bonded to 1 Br of the added atoms", "rise_Å": 0.05, "Bader_charge_e": [-0.63, 0.57], "change_of_Löwdin_charge_e": 0.54, "back_bonds_an_atom": {"before": 3.0, "kept": 0.0, "broken": 3.0, "new": {"As": 2.0}}}, {"atoms": "4 Ga, bonded to 1 Br of the added atoms", "rise_Å": -0.17, "Bader_charge_e": [0.73, 0.86], "change_of_Löwdin_charge_e": 0.08, "back_bonds_an_atom": {"before": 4.0, "kept": 3.0, "broken": 1.0}, "kept_back_bonds": {"to": "As", "length_Å": [2.46, 2.454], "ICOHP_eV": [-4.89, -4.96], "ICOBI": [0.786, 0.813]}}, {"atoms": "1 Ga, bonded to 2 Br of the added atoms", "rise_Å": 1.24, "Bader_charge_e": [0.68, 0.94], "change_of_Löwdin_charge_e": -0.03, "back_bonds_an_atom": {"before": 3.0, "kept": 1.0, "broken": 2.0, "new": {"As": 1.0}}, "kept_back_bonds": {"to": "As", "length_Å": [2.417, 2.419], "ICOHP_eV": [-5.55, -5.31], "ICOBI": [0.987, 0.819]}}, {"atoms": "1 lifted Ga, bonded to 2 Br of the added atoms", "rise_Å": 1.79, "Bader_charge_e": [0.68, 1.01], "change_of_Löwdin_charge_e": 0.01, "back_bonds_an_atom": {"before": 3.0, "kept": 1.0, "broken": 2.0, "new": {"As": 1.0}}, "kept_back_bonds": {"to": "As", "length_Å": [2.417, 2.474], "ICOHP_eV": [-5.55, -4.99], "ICOBI": [0.986, 0.849]}}, {"atoms": "1 lifted Ga, bonded to 3 Br of the added atoms", "rise_Å": 1.91, "Bader_charge_e": [0.68, 1.13], "change_of_Löwdin_charge_e": 0.06, "back_bonds_an_atom": {"before": 3.0, "kept": 1.0, "broken": 2.0}, "kept_back_bonds": {"to": "As", "length_Å": [2.417, 2.466], "ICOHP_eV": [-5.55, -5.05], "ICOBI": [0.987, 0.888]}}, {"atoms": "3 lifted Ga, bonded to 4 Br of the added atoms", "rise_Å": 4.9, "Bader_charge_e": [0.68, 1.4], "change_of_Löwdin_charge_e": 0.23, "back_bonds_an_atom": {"before": 3.0, "kept": 0.0, "broken": 3.0}}], "broken_back_bonds_in_the_cell": 19}, "levels_eV": {"about": "The edges are the highest filled and lowest empty levels on the mesh, from the vacuum over the top face. The whole slab's are often states of its untreated back, so the upper half's take only levels with a third or more of their weight above about the starting slab's middle, and can jump by 1 eV or more as a level crosses that share. They are a thin slab's, which may be surface states, and aren't the bulk's ionisation energy or electron affinity.", "edges": {"r²SCAN+rVV10": {"before": {"whole_slab": [-5.17, -4.08], "upper_half": [-5.17, -4.08]}, "after": {"whole_slab": [-6.59, -5.3], "upper_half": [-6.8, -5.27]}}, "HSE06": {"before": {"whole_slab": [-5.33, -3.91], "upper_half": [-5.33, -3.91]}, "after": {"whole_slab": [-6.83, -5.19], "upper_half": [-7.07, -5.11]}}}, "rise_of_the_vacuum_level_over_the_held_atoms'_potential": {"r²SCAN+rVV10": 1.34, "RPBE": 1.35, "rev-vdW-DF2": 1.3, "HSE06": 1.43}}, "other_structures": {"others_that_r²SCAN+rVV10_relaxed_to_within_0.01_to_0.2_eV_a_cell": 3, "some_with_other_sites_or_bonds (which needn't be the next lowest)": [{"r²SCAN+rVV10_energy_above_this_one_eV_a_cell": 0.79, "added_atoms": "6 Br bonded to 1 Ga; 5 Br bonded to 2 Ga; 4 Br bonded to 1 As; 1 Br bonded to 1 As, with at least one of those over 0.6 Å above it; 1 Br bonded to 1 Ga, with at least one of those over 0.6 Å above it; 1 Br bonded to 2 Ga, with at least one of those over 0.6 Å above it. Broken bonds of the surface's own: 13. New ones: 4."}, {"r²SCAN+rVV10_energy_above_this_one_eV_a_cell": 1.15, "added_atoms": "6 Br bonded to 2 Ga; 5 Br bonded to 1 As; 4 Br bonded to 1 Ga; 1 Br bonded to 1 As, with at least one of those over 0.6 Å above it; 1 Br bonded to 1 Ga, with at least one of those over 0.6 Å above it; 1 Br bonded to 2 Ga, with at least one of those over 0.6 Å above it. Broken bonds of the surface's own: 14. New ones: 4."}, {"r²SCAN+rVV10_energy_above_this_one_eV_a_cell": 1.25, "added_atoms": "9 Br bonded to 1 Ga; 4 Br bonded to 2 Ga, with at least one of those over 0.6 Å above it; 3 Br bonded to 2 Ga; 1 Br bonded to 1 As; 1 Br bonded to 1 Ga, with at least one of those over 0.6 Å above it. Broken bonds of the surface's own: 22. New ones: 12."}]}, "structure": {"about": "Relaxed in r²SCAN+rVV10, in Cartesian Å, and without its 36 deepest atoms.", "cell": [[11.98, 0.0, 0.0], [0.0, 11.295, 0.0], [0.0, 0.0, 28.0]], "added": ["Br 3.18 11.24 16.80", "Br 6.16 2.92 16.36", "Br 11.59 5.62 16.05", "Br 4.56 6.54 15.87", "Br 2.53 3.46 15.25", "Br 0.90 0.56 13.63", "Br 8.76 6.63 13.63", "Br 4.69 0.81 13.45", "Br 0.60 7.87 13.29", "Br 8.34 2.52 13.26", "Br 9.79 10.28 12.93", "Br 5.10 4.48 12.84", "Br 11.61 4.39 12.32", "Br 6.25 9.23 11.44", "Br 2.39 2.67 10.78", "Br 10.24 7.53 10.37", "Br 9.92 1.55 10.04", "Br 1.91 6.88 9.90"], "others": ["Ga 4.84 4.37 15.27", "Ga 2.74 1.07 14.90", "Ga 10.93 5.92 13.90", "Ga 11.48 9.29 11.70", "Ga 7.06 3.40 11.58", "Ga 3.98 0.83 11.03", "As 3.01 9.97 10.61", "As 7.72 10.94 10.51", "As 0.69 10.89 10.25", "As 7.57 5.38 10.19", "As 6.12 1.56 10.16", "As 5.21 6.12 9.88", "As 11.92 4.51 8.53", "Ga 5.77 8.10 8.39", "As 3.86 9.70 8.31", "As 7.76 9.73 8.30", "Ga 2.02 3.29 8.27", "As 4.26 4.44 8.23", "Ga 9.94 8.59 8.19", "As 0.07 9.81 8.15", "As 8.01 4.16 8.13", "Ga 10.17 2.92 8.09", "Ga 6.03 2.77 8.03", "Ga 1.94 8.25 7.98"]}, "run_times": ["r²SCAN+rVV10 relaxation of the starting surface in our DFT code, with other functionals' single points (60 atoms): 781 s on 16 vCPUs (AMD EPYC).", "r²SCAN+rVV10 relaxations of a gas in our DFT code, with other functionals' single points, 8 runs (1 to 4 atoms): 29 to 657 s each on 8 vCPUs (AMD EPYC, Intel Xeon).", "relaxations with the treatment undone, on the learned potential PET-MAD-S (1.6): 41 s on 16 vCPUs (AMD EPYC 9755).", "r²SCAN+rVV10 relaxations of the surfaces that products leave behind, in our DFT code, with other functionals' single points (59 atoms): 2,454 s on 16 vCPUs (AMD EPYC).", "HSE06 single points in our DFT code, from r²SCAN+rVV10's states (60 atoms): 89 s on one H200.", "basin hopping on the learned potentials PET-MAD-XS and PET-MAD-S (1.6), 7 runs (78 atoms): 1,392 to 2,941 s each on 16 vCPUs (AMD EPYC, Intel Xeon).", "random changes to structures, with no calculation, 4 runs: 3 to 6 s each on 4 vCPUs (AMD EPYC).", "relaxations with a learned potential, and not DFT, 9 runs (78 atoms): 1 to 28 s each on one shared H100.", "r²SCAN+rVV10 relaxations of a coverage's candidates in our DFT code, with other functionals' single points, 4 runs (78 atoms): 2,310 to 4,920 s each on 16 vCPUs (AMD EPYC, AMD EPYC 9755, Intel Xeon 6975P-C).", "r²SCAN+rVV10 relaxations of the surfaces that products leave behind, in our DFT code, with other functionals' single points (74 atoms): 9,778 s on 32 vCPUs (AMD EPYC 9755).", "HSE06 single points in our DFT code, from r²SCAN+rVV10's states (78 atoms): 193 s on one H100."]}